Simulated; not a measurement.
{"formula": "Ta4V2Ge3C3", "space_group": "C2/c", "property": "electric field gradients and quadrupole couplings", "method": {"name": "r²SCAN", "program": "dft", "known_error": "In our tests on 74 crystals, 83 quadrupole couplings of various elements lay typically 10% from the measured ones, and within 25% four times in five, though small ones can be far off."}, "notes": ["The gradients are for atoms at rest. Vzz is the tensor's principal value of largest size. A coupling is the size of eQVzz/h, for the isotope's tabulated quadrupole moment Q (Stone, IAEA, INDC(NDS)-0833, 2021). A site's number counts its element's sites in the structure's order.", "Spin–orbit coupling is left out, which can move the gradients at and beside Ta. In our tests it moved some heavy elements' by next to nothing, and Bi's in Bi₂Se₃ by over half."], "values": {"sites": {"Ta1": {"Vzz_1e21_V_per_m2": 1.44, "asymmetry": 0.45, "isotope": "181Ta", "quadrupole_coupling_size_MHz": 111, "highest_NQR_line_MHz": 23.2}, "Ta2": {"Vzz_1e21_V_per_m2": 1.25, "asymmetry": 0.7, "isotope": "181Ta", "quadrupole_coupling_size_MHz": 95.7, "highest_NQR_line_MHz": 19.4}, "V": {"Vzz_1e21_V_per_m2": 0.74, "asymmetry": 0.5, "Vzz_axis": "at 67° to its shortest bond (to C)", "isotope": "51V", "quadrupole_coupling_size_MHz": 0.933, "highest_NQR_line_MHz": 0.195}, "Ge1": {"Vzz_1e21_V_per_m2": -13.5, "asymmetry": 0.41, "isotope": "73Ge", "quadrupole_coupling_size_MHz": 63.9, "highest_NQR_line_MHz": 10.5}, "Ge2": {"Vzz_1e21_V_per_m2": -13.4, "asymmetry": 0.43, "isotope": "73Ge", "quadrupole_coupling_size_MHz": 63.7, "highest_NQR_line_MHz": 10.4}, "C1": {"Vzz_1e21_V_per_m2": 0.24, "asymmetry": 0.56}, "C2": {"Vzz_1e21_V_per_m2": -0.11, "asymmetry": 0.65}}}, "structure": {"cell": {"a": 9.512, "b": 5.493, "c": 12.68, "beta": 104.45}, "sites": [["Ta", "8f", 0.115, 0.0851, 0.0953], ["Ta", "8f", 0.2191, 0.0826, 0.4047], ["V", "8f", 0.0546, 0.4176, 0.9168], ["Ge", "4e", 0, 0.8859, 0.25], ["Ge", "8f", 0.1515, 0.4318, 0.2504], ["C", "4c", 0.25, 0.25, 0], ["C", "8f", 0.0827, 0.2517, 0.5]], "relaxed_in": "r²SCAN", "starting_structure": "a calculated one from the Open Quantum Materials Database"}, "ground_state": {"method": "r²SCAN", "program": "dft", "energy_above_hull_meV_per_atom": 14, "magnetic_order": "none"}, "notes_on_the_results": {"notes": ["By Löwdin's projections, V's d orbitals hold 3.92 electrons, and dxy + dx²−y² − (dxz + dyz)/2 − dz² is +0.07, with z along the axis of Vzz. These counts move charge from anions to cations, so they compare only between sites with like neighbours, and to about 0.03 electron. A positive imbalance makes Vzz more positive, but uneven p orbitals, which aren't counted, often outweigh it.", "At Ta1, Ta2, Ge1, Ge2, C1 and C2, a coarser mesh of k-points may change the gradient by up to a quarter, or by 0.04 × 10²¹ V/m² where it is small."]}, "run_times": {"this_property": ["r²SCAN single point with electric field gradients, 2 runs (24 atoms): 20 s (288 k-points) and 60 s (576 k-points) on 16 vCPUs.", "r²SCAN single point (24 atoms, 288 k-points): 39 s on 16 vCPUs (AMD EPYC).", "Together these used 32 vCPU-minutes."]}}